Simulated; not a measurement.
{"formula": "LaNiSb", "space_group": "P6_3/mmc", "property": "optical response and colour of a metal", "method": {"name": "r²SCAN", "program": "dft", "known_error": "In our tests on 21 metals, its reflectance near 633 nm missed the measured one by 4 percentage points in the median, but by 19 to 28 in copper, TiN and AuAl₂, and in an earlier test by 38 in VN."}, "notes": ["The spectrum is that of independent particles, without local fields or spin–orbit coupling. The free electrons' damping isn't calculated, but taken as 0.1 eV. The transitions between bands are smeared by 0.1 eV, and their lifetimes, which would smooth peaks and dips, are left out.", "A reflectance is a flat surface's at normal incidence, and the colour is that of its mirror reflection in daylight. They and ε are means over polarisations. The film is free-standing and has that mean ε, and the sunlight is AM1.5G. The sphere is far smaller than the wavelength, and a value for a range is a mean over photon energy. The dip is the lowest clear local minimum from 390 to 750 nm, and its place is only rough.", "r²SCAN misplaces the f levels of La, so the transitions from or to them are unreliable.", "The lowest plasmon is taken as the first energy at which ε₁ rises through zero with an ε₂ under 2, or under 5 if that zero is sharp. The strongest peak of energy loss can lie far higher. Over 8 eV ε₁ often grazes zero, so the plasmon can be many eV wide, and another zero could have counted. Its energy hasn't been tested against measurement."], "values": {"unscreened_plasma_energy_of_free_electrons_eV": 2.21, "least_unscreened_plasma_energy_over_polarisations_eV": 1.35, "polarisation_of_plasmon_and_onset": "across c", "lowest_plasmon_eV": 13.06, "interband_onset_eV": null, "reflectance_percent": {"450 nm": 35, "550 nm": 42, "633 nm": 46, "650 nm": 47}, "permittivity_at_633_nm": {"ε1": 2.3, "ε2": 15}, "dip_in_reflectance": {"wavelength_nm": 470, "reflectance_percent": 33}, "interband_ε2": {"0.5 eV": 3.8, "0.75 eV": 30, "1 eV": 21, "1.25 eV": 20, "1.5 eV": 17, "2 eV": 14, "3 eV": 11, "5 eV": 12}, "colour_CIELAB": {"L*": 71, "a*": 2, "b*": 9, "C*": 9}, "sunlight_absorbed_by_an_opaque_piece_percent": 55, "daylight_through_a_10_nm_film_percent": 37, "width_of_hyperbolic_range_eV": 0.11, "absorption_of_a_small_sphere_in_water_um2_per_um3": {"400 to 700 nm": 16, "700 to 1350 nm": 5.6}, "mean_interband_ε2_from_800_to_2500_nm": 20}, "structure": {"cell": {"a": 4.396, "c": 8.54}, "sites": [["La", "2a", 0, 0, 0], ["Ni", "2c", "1/3", "2/3", 0.25], ["Sb", "2d", "1/3", "2/3", 0.75]], "relaxed_in": "r²SCAN", "starting_structure": "a calculated one from the Materials Project"}, "ground_state": {"method": "r²SCAN", "program": "dft", "energy_above_hull_meV_per_atom": 55, "magnetic_order": "none"}, "notes_on_the_results": {"notes": ["The free electrons' plasma energy is 2.21 eV (2.5 across c and 1.4 along c). The plasmon is given for light polarised across c, where the crystal conducts best. That polarisation's ε₁ first rises through zero at 0.49 eV, but with an ε₂ of 10 that is too damped to count as a plasmon. The lowest zero that is sharp, or has little loss, is the plasmon at 13.06 eV.", "Up to 8 eV, the mean ε₂ of the transitions between bands has local peaks of 31 at 0.8 eV, 13 at 4.9 eV and 8.3 at 6.3 eV. For light polarised across c, the ε₂ of the transitions between bands is already over 1 at 0.3 eV, the lowest energy that is looked at, so no onset is given. A clear window, in which it stays under 1 just above the plasmon, is looked for only where the plasmon lies under 5 eV.", "At 633 nm, by axis, ε is 4.7 + 13i across c and −2.3 + 17i along c. Depending on the polarisation, it reflects 42% across c and 54% along c, a contrast of 12 points.", "Between 0.5 and 5 eV, a small sphere of it in water absorbs with its most prominent peak at 3.88 eV, where its cross-section for each volume is 37 μm² per μm³ and ε is 0.46 + 8.5i for the polarisation that absorbs most. The sphere's plasmon needs ε₁ near −3.5 and a small ε₂.", "From 0.3 eV, the lowest energy that is looked at, to 0.41 eV the crystal is hyperbolic: ε₁ is negative for one polarisation and positive for another, and in both larger in size than ε₂. The loss matters least at 0.36 eV, where ε is −31 + 26i across c and 19 + 3.8i along c. Its upper end is set by the negative ε₁, and just beyond it ε is −15 + 15i across c."]}, "run_times": {"this_property": ["r²SCAN single point with independent-particle optics (6 atoms, 500 k-points, 75 empty bands): 8.2 min on 4 vCPUs (AMD EPYC)."]}}